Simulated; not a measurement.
{"formula": "Cu2MnAlSe4", "space_group": "I-42m", "property": "Bader charges", "method": {"name": "r²SCAN, with Bader's analysis of the density", "program": "our DFT code", "known_error": "In our tests on over 100 crystals, our DFT code's and VASP's mean charges of an element differed by 0.01 e in the median, and by about 0.3 e at most, in perchlorates, where our DFT code's match a calculation with all the electrons."}, "notes": ["A Bader charge is not an oxidation state: in a salt it's usually smaller, and in an alloy it also counts how the atoms share the space.", "Our own script averages the atoms' charges, and gives any maximum of the density on a bond between two like atoms of a non-metal or metalloid to those atoms.", "Electrons between the atoms, as in an electride, count as an atom's unless the density has a maximum there.", "The remaining notes are on the crystal's structure and ground state.", "Without a U, r²SCAN can turn an insulating sulfide or selenide with moments into a metal, as r²SCAN did GaV₄S₈ in our tests, though most such metals had no gap in HSE06 either.", "r²SCAN can give a metal moments that are too large, or that the real one lacks, and can choose the wrong order."], "caution": "The crystal's structure or ground state is in some doubt; see the notes after the results.", "structure": {"cell": {"a": 5.619, "c": 11.164}, "sites": [["Cu", "4d", 0, 0.5, 0.25], ["Mn", "2a", 0, 0, 0], ["Al", "2b", 0, 0, 0.5], ["Se", "8i", 0.2426, 0.2426, 0.3716]], "relaxed_in": "r²SCAN", "starting_structure": "a calculated one from the Alexandria database"}, "values": {"mean_charges_e": {"Cu": 0.48, "Mn": 1.13, "Al": 2.2, "Se": -1.07}, "mean_basin_volumes_Å3": {"Cu": 14.9, "Mn": 14.7, "Al": 6.5, "Se": 31.3}}, "ground_state": {"method": "r²SCAN", "program": "our DFT code", "energy_above_hull_meV_per_atom": 8, "magnetic_order": "ferromagnetic"}, "notes_on_the_results": {"notes": ["The remaining notes are on the crystal's structure and ground state.", "The Mn ions lie on a symmetry axis and, by a rough count from the net moment, may have their d level partly filled. Uniform strains that split it led to no clearly lower state, but no run started from a Jahn–Teller distortion that alternates from ion to ion. So r²SCAN could have missed a gap that needs such a distortion, or an order of the orbitals or charges."]}, "run_times": {"this_property": ["Our DFT code, r²SCAN single point with Bader charges (8 atoms, 600 k-points, spin-polarised): 60 s on 4 vCPUs (AMD EPYC)."]}}